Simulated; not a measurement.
{"formula": "Rb3CdPu2O9", "space_group": "Cm", "property": "effective masses", "method": {"name": "r²SCAN without spin–orbit coupling or phonons, as the bare bands' conductivity masses, averaged over each edge's carriers at 300 K", "program": "The DFT code and BoltzTraP2 26.3.1"}, "notes": ["A carrier's mass is the harmonic mean over directions.", "The distance to the next band is the least at one k-point, among the states within 0.1 eV of the edge.", "The moments are held in their order, which a real crystal may have lost at 300 K. Another order, even of nearly the same energy, can halve or double a heavy mass.", "Values are capped at 50 mₑ. A heavier mass is only rough, and the interpolation's noise can make it far too light.", "In reality an actinide's 5f bands are much changed by spin–orbit coupling and by correlation, which are left out, so the figures for any edge that is made of them are only a rough guide.", "The remaining notes are on the crystal's structure and ground state.", "A partly filled 5f shell has several states in r²SCAN, and a calculation can end in one that is up to 0.1 eV per atom above the lowest, with another gap and another ranking of the magnetic orders. An order of the 5f electrons can distort a crystal far more here than it really does: in our tests it strained a cubic one by 3.5%.", "r²SCAN puts the filled 5f levels of plutonium too high and the empty ones too low, so the real gap may be much wider than r²SCAN's, as it was by 1.5 to 2 eV in our tests of three dioxides.", "With spin–orbit coupling a gap in r²SCAN is usually too narrow, so it needn't be nearer the real one than the gap without.", "r²SCAN can choose the wrong magnetic order, or give one to a crystal that really has none."], "caution": "Some of these results are doubtful; see the notes after them.", "values": {"electron_mass_mₑ": 11, "electron_masses_by_direction_mₑ": {"along b": 4.7, "at 5° from the normal to the bc plane": 18, "at 5° from c": "over 50"}, "electron_density_of_states_mass_mₑ": 8.2, "effective_density_of_conduction_states_at_300_K_per_cm3": 5.9e+20, "distance_to_the_next_conduction_band_of_its_spin_eV": 0.06, "hole_mass_mₑ": 19, "hole_masses_by_direction_mₑ": {"along b": 6.5, "at 23° from c": "over 50", "at 12° from [101]": "over 50"}, "hole_density_of_states_mass_mₑ": 14, "effective_density_of_valence_states_at_300_K_per_cm3": 1.3e+21, "distance_to_the_next_valence_band_of_its_spin_eV": 0.68}, "structure": {"cell": {"a": 10.497, "b": 6.042, "c": 7.439, "beta": 90.56}, "sites": [["Rb", "2a", 0, 0, 0], ["Rb", "2a", 0.3314, 0, 0.656], ["Rb", "2a", 0.6647, 0, 0.3424], ["Cd", "2a", 0.0023, 0, 0.4963], ["Pu", "2a", 0.33, 0, 0.167], ["Pu", "2a", 0.6663, 0, 0.8344], ["O", "2a", 0.1699, 0, 0.3158], ["O", "2a", 0.5169, 0, 0.9912], ["O", "2a", 0.8148, 0, 0.6858], ["O", "4b", 0.087, 0.2683, 0.6837], ["O", "4b", 0.253, 0.2492, 0.9975], ["O", "4b", 0.4062, 0.231, 0.3163]], "relaxed_in": "r²SCAN", "starting_structure": "a calculated one from the Alexandria database"}, "ground_state": {"method": "r²SCAN", "program": "dft", "energy_above_hull_meV_per_atom": 44, "magnetic_order": "antiferromagnetic"}, "notes_on_the_results": {"notes": ["Electrons: 4.65 mₑ along b, 18.3 at 5° from the normal to the bc plane and 130 at 5° from c, with a harmonic mean of 10.8. Their density-of-states mass, with all bands and valleys, is 8.24 mₑ. At the edge's own wavevector, the next band of its spin lies 0.18 eV higher. Among the states within 0.1 eV of the edge, that vertical distance falls to about 0.06 eV.", "Holes: 6.53 mₑ along b, 200 at 23° from c and 520 at 12° from [101], with a harmonic mean of 18.7. Their density-of-states mass, with all bands and valleys, is 14.2 mₑ. At the edge's own wavevector, the next band of its spin lies 0.87 eV lower. Among the states within 0.1 eV of the edge, that vertical distance falls to about 0.68 eV.", "The gap of these bands, 0.72 eV, is well under HSE06's, 2.38, so their edges may be other states than the real ones, or have other shapes.", "The magnetic cell is twice as large as the crystal's primitive cell. That folds the bands, so the next band can be the same one, brought from another wavevector.", "The remaining notes are on the crystal's structure and ground state.", "The crystal's relaxation began in space group P-3m1 with 15 atoms in the primitive cell, and didn't keep that symmetry.", "The ground state's moments on plutonium are the spins alone, without the orbital moments that spin–orbit coupling brings. The real moments on plutonium, and their order, may be quite different, or they may vanish.", "The ground state's band edges weren't searched for again with spin–orbit coupling, so its gap with that may be too wide."], "on_the_method": {"known_error": "We have no test on magnets or on bands as narrow as its electrons' and holes', whose masses depend strongly on the functional, and whose real carriers often hop as small polarons."}}, "run_times": {"this_property": ["r²SCAN single point with band energies, 5 runs (30 atoms, 72 k-points, spin-polarised): from 66 s (bands at 1 k-point) to 28 min (bands at 320 k-points) on 16 vCPUs (Intel Xeon), summing to 49 min.", "BoltzTraP2, band interpolation and Boltzmann transport (30 atoms, 14 bands, 227 irreducible k-points): 6 s on 4 vCPUs (AMD EPYC).", "Together these used 13 vCPU-hours."]}}